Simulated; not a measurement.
{"step": "MoCl4* + Si* → MoCl3* + SiCl*", "covered_by": "Si*, 12 in the cell, or 8.9 a nm²", "face": "Mo₃Si(110)", "about": "Part of a network of reactions for the thermal atomic layer deposition of Mo3Si on itself. The slab was cut from the crystal at rev-vdW-DF2's lattice (a = 4.891 Å), and is 6.7 Å thick, with its lowest 44% of atoms held and Si outermost. In rev-vdW-DF2 it had the lowest surface energy of 15 endings of 5 low-index faces that aren't polar, each in its smallest cell, at chemical potentials midway between those of the film's equilibria with its two neighbouring solids. In rev-vdW-DF2's tests of this slab with Cl, CO and an adatom, a finer k-mesh than the energies' moved an energy of adsorption by up to 0.008 eV (0.5%), a wider cell (where the site was the same) by 0.005 eV (0.3%), and more held layers by 0.05 eV (3.1%), where the percentages are of those energies' mean size.", "method": "Plane-wave PAW DFT in our DFT code. rev-vdW-DF2 made the structures and vibrations, from starts that learned potentials proposed, and r²SCAN+rVV10, optB88-vdW and RPBE are single points on those structures. optB88-vdW is close kin to rev-vdW-DF2, so their agreement shows little. RPBE has no dispersion, so it binds large fragments too weakly, to the slab and to each other. A star marks what is adsorbed. Energies are electronic, with no zero-point energy unless they say so. PET-MAD ran with D3 dispersion. The slab is Mo48Si24, with its lowest 32 atoms held, in a cell of 1.35 nm² by 25 Å, with a dipole correction. Its k-mesh is 2×2 shifted for structures and 3×3 shifted for energies, which are extrapolated from a Gaussian smearing of 0.2 eV. Each energy had a search for lower electronic states. rev-vdW-DF2's also tested for a magnet, and the other methods have spin only where it found one. In a bond or a structure the slab's atoms are marked (s) and the layer's (l), and z is from the slab's highest atom under the layer alone. Atoms count as bonded within 1.22 times the sum of their covalent radii plus 0.1 Å, and hollows of different stacking aren't told apart. Wavenumbers are with the slab held still, so by the reduced mass the stretch of a bond to one of its atoms is too low, by up to about half where that atom is much the lighter. The layer is held still too, so the stretch of a heavy atom's bond to one of its light atoms can be several times too low. The layer serves as the surface. Its atoms stay near their places in the lowest arrangement found in which all touch the slab, and none of the slab's moves by over about 1.8 Å. Each energy is taken against that layer alone. Whatever the equation names is added to the whole layer. Whether such a layer would form, or last at a process's temperature, isn't tested here. Each reactant and product is at its lowest found, in a cell of its own with the whole layer.", "the_layer_alone_in_rev-vdW-DF2": {"copies_by_their_bonds": {"Si to 3 Mo and 2 Si": 6, "Si to 2 Mo and 2 Si": 4, "Si to 3 Mo and 1 Si": 2}, "contacts_of_bonding_length_between_copies": {"Si–Si": 9}}, "search": "The learned potential PET-MAD began 18 scans and 40 guesses with the bonds half made, and refined the lowest. DFT tried 1 of its lowest paths, and a lower one may exist. Moves between sites are taken to be faster than the step.", "known_errors": ["Against 15 barriers of small molecules on Ru, Rh, Ir and NiAl, derived from measurements (three are those of functionals that match molecular beams, one of them RPBE), the mean absolute error was 0.41 eV (46% of the mean size) in rev-vdW-DF2, 0.50 (55%) in r²SCAN+rVV10, 0.35 (39%) in optB88-vdW and 0.16 (18%) in RPBE. On average rev-vdW-DF2 put the 7 from the gas 0.56 eV (77%) too low, the 5 splittings on the surface 0.29 eV (31%) too low and the 3 recombinations 0.28 eV (22%) too high. In rev-vdW-DF2, 29 differences between them of over 0.2 eV (0.87 on average) were 58% off, and 86% had the right sign. So rev-vdW-DF2 missed our pass mark (0.2 eV and 25%, with differences under 50% off and 85% right in sign). RPBE met it. Trends between faces are barely tested. No measured case had a halogen, a precursor or a large ligand, or was on Mo or a silicide.", "In all 26 whole reactions that were checked against tabulated enthalpies (of metal halides, carbonyls and RuO₄), all four methods put the way from the gaseous precursor to the film too far uphill, by a mean 1.6 to 1.9 eV a molecule (47% to 57% of the mean size). Their spread doesn't show this error, and how it's shared among the steps is unknown.", "That check is of clean faces. Among spectators only two values were checked, water's binding among O on Ru and CO's barrier to burning among O on Rh (with 0.44 of a layer, against the measured 0.5), and the mean absolute error was 0.18 eV (20% of the mean size) in rev-vdW-DF2, 0.33 (37%) in r²SCAN+rVV10, 0.18 (21%) in optB88-vdW and 0.27 (30%) in RPBE. These are too few for a pass.", "A lower arrangement may exist. A fragment that is no step's reactant has seldom had such a start.", "Of 161 random states and tops on covered faces, a search twice as long from another seed found one lower by over 0.1 eV for 29 (18%), by 1.12 eV at most, and only a higher one for 25. It found one for 1 of the 2 that had none.", "In 14 random cases with no spin in the narrower cells, VASP's r²SCAN+rVV10 gave the saddles' heights over their two ends within 0.008 eV of this program's on average (1.0% of their mean size), and 0.04 eV at worst."], "outcome": "The top is a saddle that was converged on DFT's forces, with a negative curvature along its mode. DFT relaxations from its two sides gave the structures before and after it. Those could stop at 0.05 eV/Å, so either may be a shelf and no true minimum.", "top_above_the_reactants_eV": {"covered": {"rev-vdW-DF2": 0.61, "r²SCAN+rVV10": 0.77, "optB88-vdW": 0.54, "RPBE": 0.62, "range": "0.23 eV, 36% of their mean size (0.23 eV without RPBE)"}, "clean": {"rev-vdW-DF2": 0.56, "r²SCAN+rVV10": 0.62, "optB88-vdW": 0.57, "RPBE": 0.41}}, "rise_of_the_top_from_the_clean_face_eV": {"rev-vdW-DF2": 1.4, "r²SCAN+rVV10": 1.11, "optB88-vdW": 1.35, "RPBE": 1.41, "range": "0.30 eV, 23% of their mean size (0.29 eV without RPBE)", "signs": "agree"}, "rates": {"about": "By transition-state theory, at kT/h over the highest in free energy of the top and the two sides, with no tunnelling, diffusion or count of equivalent paths. Where two fragments meet, a constant is per site, and is to be multiplied by both coverages. The adsorbate's atoms vibrate harmonically on a rigid slab, with imaginary modes and those under 50 cm⁻¹ raised to that, which understates the entropy of what is loosely bound. They leave out the layer's own vibrations and the entropy of its arrangements. The products apart have no energy here, so no rise to them is counted.", "°C": [200, 300, 400], "forward": {"rev-vdW-DF2_zero_point_change_to_the_top_eV": -0.02, "rev-vdW-DF2_prefactor_over_the_top_at_300_°C_per_s": "8.4e+12", "log10_rate_constant_per_s": {"rev-vdW-DF2": [6.6, 7.7, 8.5], "r²SCAN+rVV10": [4.9, 6.3, 7.3], "optB88-vdW": [7.3, 8.3, 9.0], "RPBE": [6.4, 7.6, 8.4], "range": [2.4, 2.0, 1.7], "range_without_RPBE": [2.4, 2.0, 1.7]}}}, "in_rev-vdW-DF2": {"apart": {"MoCl4*": "Mo to 1 Mo and 4 Si; Cl to 1 Si (×3)", "Si*": "Si to 1 Mo and 3 Si"}, "along_the_path": {"before": {"eV_against_the_top_on_the_structures_mesh": -0.26, "parting_Mo1–Cl2_Å": 2.35, "forming_Cl2–Si6_Å": 3.42, "bonded": "Mo to 3 Si; Cl to 1 Si (×2); Si to 2 Mo and 2 Si"}, "top": {"eV_against_the_top_on_the_structures_mesh": 0.0, "parting_Mo1–Cl2_Å": 2.5, "forming_Cl2–Si6_Å": 2.43, "bonded": "Mo to 3 Si; Cl to 1 Si; Si to 2 Mo and 2 Si"}, "after": {"eV_against_the_top_on_the_structures_mesh": -0.63, "parting_Mo1–Cl2_Å": 4.8, "forming_Cl2–Si6_Å": 2.05, "bonded": "Mo to 4 Si; Cl to 1 Si; Si to 2 Mo and 2 Si"}}, "at_the_top": {"bonds_to_the_slab_Å": {"Mo1–Si(l)": [2.48, 2.57], "Mo1–Si(s)": [2.9], "Cl5–Si(l)": [2.19], "Si6–Si(s)": [2.45, 2.5], "Si6–Mo(s)": [2.48, 2.62]}, "own_bonds_Å": {"Mo1–Cl2": 2.5, "Mo1–Cl3": 2.35, "Mo1–Cl4": 2.35, "Mo1–Cl5": 2.53, "Cl2–Si6": 2.43}, "bader_charge_e": -0.9, "bader_charges_e": {"Mo1": 1.11, "Cl2": -0.56, "Cl3": -0.5, "Cl4": -0.5, "Cl5": -0.66, "Si6": 0.2}, "work_function_eV": {"the_layer_alone": 4.97, "with_it": 5.26}, "moment_of_the_cell_μB": 0.95, "wavenumbers_cm-1": "32i 36 61 67 91 110 129 143 167 175 178 189 209 236 253 305 321 330", "structure_Å": "Mo1 0.00 0.00 2.73; Cl2 0.49 -2.39 3.28; Cl3 -0.67 1.98 3.80; Cl4 2.15 0.56 3.50; Cl5 -2.34 -0.78 3.32; Si6 0.87 -3.77 1.32; Si(s) -1.07 -0.55 0.10; Si(l) 1.56 -0.76 0.83; Si(l) 0.06 1.54 0.80; Si(l) -3.31 -1.07 1.37; Mo(s) 1.39 -5.46 -0.62; Mo(s) 0.50 -2.44 -0.74; Si(s) -1.04 -4.47 -0.05; Si(s) 2.90 -3.37 -0.08"}}, "notes": ["The equation's Si* is a further atom on the whole layer, which is often bound more weakly than the layer's own, and its coverage isn't the layer's. Handing the same piece to the layer's own atoms is another step, the plain splitting."], "doubts": ["Some of these results are doubtful; see the notes after them."], "notes_on_the_results": {"doubts": ["On PET-MAD 41 of 112 starts of MoCl4* on the clean face broke up, so it may split as it lands. Its state is only the lowest that stayed whole."]}, "run_times": ["a search for a fragment's layers with the learned potential PET-MAD (104 atoms): 2,033 s on 16 vCPUs (AMD EPYC).", "anneals by molecular dynamics, and relaxations with a learned potential, and not DFT (84 atoms): 94 s on one shared H100.", "relaxations with a learned potential, and not DFT (84 atoms): 1 s on one shared H100.", "rev-vdW-DF2 relaxation of a slab in our DFT code, 5 runs (84 atoms): 54 to 101 s each on 16 vCPUs (AMD EPYC, Intel Xeon).", "rev-vdW-DF2 single point on a slab in our DFT code, with a search for lower electronic states, 4 runs (84 to 90 atoms): 22 to 727 s each on 16 vCPUs (AMD EPYC, Intel Xeon).", "a search for a fragment's poses with the learned potential PET-MAD (89 atoms): 954 s on 16 vCPUs (AMD EPYC).", "a search for a step's saddles with the learned potential PET-MAD (90 atoms): 1,697 s on 16 vCPUs (Intel Xeon).", "rev-vdW-DF2 search for a saddle and its ends in our DFT code, with the learned potential PET-MAD choosing the steps (90 atoms): 2,744 s on 16 vCPUs (Intel Xeon).", "r²SCAN+rVV10 single point on a slab in our DFT code, with a search for lower electronic states, 2 runs (84 to 90 atoms): 233 to 595 s each on 16 vCPUs (Intel Xeon).", "optB88-vdW single point on a slab in our DFT code, with a search for lower electronic states, 2 runs (84 to 90 atoms): 70 to 441 s each on 16 vCPUs (Intel Xeon).", "RPBE single point on a slab in our DFT code, with a search for lower electronic states, 2 runs (84 to 90 atoms): 61 to 398 s each on 16 vCPUs (Intel Xeon).", "rev-vdW-DF2 force constants of an adsorbate by finite differences in our DFT code (90 atoms): 1,758 s on 16 vCPUs (Intel Xeon)."]}